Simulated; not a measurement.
{"formula": "Mn(PF6)2", "space_group": "P-1", "property": "Bader charges", "method": {"name": "r²SCAN+U+rVV10 (U = 1.7 eV on Mn), with Bader's analysis of the density", "program": "our DFT code", "known_error": "In our tests on over 100 crystals, our DFT code's and VASP's mean charges of an element differed by 0.01 e in the median, and by about 0.3 e at most, in perchlorates, where our DFT code's match a calculation with all the electrons."}, "notes": ["A Bader charge is not an oxidation state: in a salt it's usually smaller, and in an alloy it also counts how the atoms share the space.", "Our own script averages the atoms' charges, and gives any maximum of the density on a bond between two like atoms of a non-metal or metalloid to those atoms.", "The remaining notes are on the crystal's structure and ground state.", "In our tests on five chlorides and bromides, the gap in r²SCAN with a U was up to 1.5 eV too narrow. We have tested no fluoride, whose gap may be several eV too narrow.", "r²SCAN+U+rVV10 can choose the wrong magnetic order, or give one to a crystal that really has none."], "structure": {"cell": {"a": 4.787, "b": 5.199, "c": 8.165, "alpha": 74.35, "beta": 90.19, "gamma": 62.11}, "sites": [["Mn", "1a", 0, 0, 0], ["P", "2i", 0.2504, 0.5103, 0.7375], ["F", "2i", -0.0039, 0.7179, 0.574], ["F", "2i", 0.0045, 0.712, 0.8562], ["F", "2i", 0.0791, 0.2895, 0.788], ["F", "2i", 0.4157, 0.7145, 0.7163], ["F", "2i", 0.5057, 0.714, 0.3522], ["F", "2i", 0.5039, 0.7171, 0.0714]], "relaxed_in": "r²SCAN+U+rVV10 (U = 1.7 eV on Mn)", "starting_structure": "a guess, made by putting other elements into another crystal's structure, and relaxing or resizing it with learned potentials"}, "values": {"mean_charges_e": {"Mn": 1.72, "P": 3.99, "F": -0.81}, "mean_basin_volumes_Å3": {"Mn": 10.0, "P": 2.2, "F": 13.0}}, "ground_state": {"method": "r²SCAN+U+rVV10", "program": "our DFT code", "energy_above_hull_meV_per_atom": 0, "magnetic_order": "antiferromagnetic"}, "run_times": {"this_property": ["Our DFT code, r²SCAN+U+rVV10 single point with Bader charges (30 atoms, 128 k-points, spin-polarised): 1.7 min on 16 vCPUs (AMD EPYC)."]}}